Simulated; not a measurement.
{"formula": "Li3TlTiS4", "space_group": "P-43m", "property": "point defect", "of": {"defect": "Ti vacancy"}, "method": {"name": "r²SCAN+rVV10 supercell at one k-point, searched from several starting structures in PBEsol, corrected for its size, and set against HSE06's band edges", "program": "VASP 6.6.1, with our DFT code for the band edges and the permittivity, and pydefect 0.10.1 for the correction"}, "notes": ["Charges from +2 to −4 were calculated, in a supercell of 54 atoms whose images lie 10.5 Å apart. There, at one mean-value k-point, away from Γ, VASP relaxed 43 defect structures with PBEsol, and then, with r²SCAN+rVV10, the best at each charge that the defect held. A relaxation stops, often at its first step in the second functional, once it is predicted to gain under 4 meV more in the first or 8 meV in the second, and that gain is counted. One that runs out of steps may have up to 50 meV left. The size correction (after Kumagai and Oba) uses a static permittivity of 7.6.", "The remaining notes are on the crystal's structure and ground state.", "The gap in r²SCAN+rVV10 is typically 20 to 30% too narrow, by our tests."], "caution": "Some of these results are doubtful; see the notes after them.", "structure": {"cell": {"a": 6.075}, "sites": [["Li", "3c", 0, 0.5, 0.5], ["Tl", "1a", 0, 0, 0], ["Ti", "1b", 0.5, 0.5, 0.5], ["S", "4e", 0.2869, 0.2869, 0.2869]], "relaxed_in": "r²SCAN+rVV10", "starting_structure": "a calculated one, made by putting other elements into a structure from the Materials Project or the Crystallography Open Database and relaxing it with the learned potential PET-OMat"}, "values": {"host_band_gap_eV": 3.6, "stable_charges": [2, 1, 0, -2, -4], "further_charges_may_be_stable": true, "transition_levels": [{"charges": "+2/+1", "above_valence_band_eV": 1.46, "below_conduction_band_eV": 2.14}, {"charges": "+1/0", "above_valence_band_eV": 1.54, "below_conduction_band_eV": 2.06}, {"charges": "0/-2", "above_valence_band_eV": 2.41, "below_conduction_band_eV": 1.2}, {"charges": "-2/-4", "above_valence_band_eV": 3.35, "below_conduction_band_eV": 0.25}], "formation_energy_with_fermi_level_at_valence_band_top_eV": {"+2": -1.43, "+1": 0.03, "0": 1.57, "-1": 4.15, "-2": 6.39, "-4": 13.09}, "formation_energy_with_fermi_level_in_mid_gap_eV": 1.57, "growth_for_these_energies": {"favours_the_defect": "most", "chemical_potentials_from_elements_at_0_K_eV": {"Ti": -4.7}, "in_equilibrium_with": ["the phases into which the crystal would decompose, in its place", "solid Li₂S from the Materials Project", "solid Li₂TiS₃ from Alexandria", "solid Tl₄TiS₄ from the Materials Project", "solid LiTlS₂ (structure by analogy)"]}, "opposite_growth": {"chemical_potentials_from_elements_at_0_K_eV": {"Ti": -2.76}, "in_equilibrium_with": ["the phases into which the crystal would decompose, in its place", "solid Li₂S from the Materials Project", "solid Li₂TiS₃ from Alexandria", "solid LiTiS₂ from the Materials Project"], "adds_to_formation_energy_eV": 1.93}, "unpaired_electrons": {"+2": 0, "+1": 1, "0": 0, "-2": 0, "-4": 0}, "capture_of_a_carrier": {"charge_before": 1, "captures": "electron", "zero_phonon_line_eV": 2.06, "relaxation_energy_eV": 0.77, "mean_phonon_energy_meV": 24, "huang_rhys_factor": 31.6, "classical_barrier_to_nonradiative_capture_eV": 0.55, "emission_peak_if_radiative_eV": 1.3, "emission_width_at_300_K_eV": 0.49}}, "ground_state": {"method": "r²SCAN+rVV10", "program": "our DFT code", "energy_above_hull_meV_per_atom": 75, "magnetic_order": "none"}, "notes_on_the_results": {"notes": ["Aligned by the mean electrostatic potential, HSE06's valence-band top lies 0.31 eV below r²SCAN+rVV10's, and its conduction-band bottom 0.39 eV above r²SCAN+rVV10's, whose gap is 2.91 eV with the supercell's settings. These values leave out spin–orbit coupling, which narrows the ground state's gap by 0.07 eV. Unless it is said below, a deep level stays put while those edges move, so its depth changes by that edge's shift.", "The level (0/−2) takes more than one electron at once (negative U), and there the charge −1 lies 0.17 eV higher. The level (−2/−4) takes more than one electron at once, but there the charge −3 lies 0.06 eV higher with its hole self-trapped (and its self-interaction taken out), so near that a negative U isn't shown.", "At a charge of −4, its 4 nearest S (at first 2.24 Å away) move about 0.25 Å outwards. At a charge of −2, its 4 nearest S (at first 2.24 Å away) move by up to 0.5 Å outwards and 0.6 Å inwards, and two S have formed a bond of 2.14 Å. At a charge of 0, one S atom nearby moves 1.6 Å towards the site, and then has 2 S at 2.08 Å, while one other S atom moves 0.9 Å away from the site. At a charge of +1, with one unpaired electron and 66% of the atoms' spin on two S, one S atom nearby moves 1.8 Å, into the empty site, and then has 2 S at 2.06 Å. At a charge of +2, one S atom nearby moves 2.0 Å, into the empty site, and then has 3 S at 2.07 Å.", "These energies put the crystal 75 meV per atom above its competing phases of other formulas, so it is taken as level with them, which narrows the chemical potentials' range or fixes them.", "At a charge of +1 the defect can capture an electron from the conduction-band bottom, which frees 2.06 eV. The atoms then move, by 9.8 amu^½ Å in mass-weighted distance, and give 0.77 eV to phonons, so the emission peaks at 1.30 eV. Of that relaxation, 0.15 eV is the correction for the cell's size, mostly for the ions' polarisation beyond it. The motion and its forces are only those within the cell. By the forces that set off that motion, the phonons' mean energy is 24 meV, and so the Huang–Rhys factor is 32. That makes the band 0.32 eV wide at half its height in the cold, and 0.49 eV at 300 K. The two states' parabolas cross 0.55 eV up, which is the classical barrier to capture without light. Any error in HSE06's gap passes into these energies. Stiff modes rule the phonons' mean energy, so the Huang–Rhys factor is a lower bound. In our tests in GaN, this method's emission peaks were 0.15 to 0.9 eV too low.", "At a charge of −2 or above, the vacancy's holes can bond the anions around it in many ways. So further starting structures brought those anions together, or moved one towards the empty site. The most promising new structures, if any, were also relaxed in r²SCAN+rVV10, and count where it finds them clearly lower. A still lower one isn't ruled out. That near the conduction-band bottom, and at so high a charge, (−2/−4) may not lie in the gap at all, given the error of the correction for the cell's size.", "With the Fermi level at the valence-band top, the formation energy is 9.80 eV at a charge of −3. By these runs that charge is never stable.", "With the Fermi level less than 0.72 eV above the valence-band top, or less than 0.41 eV below the conduction-band bottom, its energy is below zero, so it would form until it had pushed the Fermi level back. No growth is in equilibrium with so unstable a crystal. Its own atoms' chemical potentials are on average 0.08 eV higher than those that are used, and one element's may be many times that, which would shift the formation energies, but not the levels.", "The size correction reaches 3.8 eV, so the energy at a charge of −4 is less sure. The level (−2/−4) lies inside r²SCAN's own conduction band, and would leave the gap if it moved with that edge to HSE06's. The charge +1 is stable by only 0.04 eV, which is within this method's error, so it may not be stable at all. At a charge of +2 it has in effect become S on Ti's site beside a vacancy of S. No barrier to that change was calculated, so a plain vacancy may persist, with other levels. Only the nearest neighbours are listed, so longer bonds may be left out. In such a compound of Tl, HSE06's gap may be too wide as well as too narrow, and the levels' depths err with it. The edges' error also passes into the formation energies of charged states, and of those with a shallow or localised carrier."], "on_the_method": {"known_error": "This sort of defect wasn't checked systematically, but donors' levels deeper than 0.1 eV were 0.4 eV from measured ones on average, and anion vacancies' 0.6 eV; formation energies were 0.5 eV off for Schottky and Frenkel pairs, nearly all in halides, and a like calculation of neutral oxygen vacancies was 0.8 eV off."}}, "run_times": {"this_property": ["Our DFT code, r²SCAN single point, 2 runs (9 atoms): 7 s (256 k-points) and 8 s (54 k-points) on 4 vCPUs (AMD EPYC).", "Our DFT code, r²SCAN single point with band energies, 3 runs (9 atoms): from 8 s (54 k-points, bands at 19 k-points) to 8 s (5×5×5 k-mesh, bands at 4 k-points) on 4 vCPUs, summing to 24 s.", "Our DFT code, HSE06 single point with band energies, 2 runs (9 atoms, 54 k-points): 23 s (bands at 2 k-points) and 30 s (bands at 1 k-point) on 16 vCPUs (Intel Xeon).", "Our DFT code, r²SCAN DFPT Γ-point phonons, permittivity and Born charges with their ground state (9 atoms, 5×5×5 k-mesh, further k-points of its own for the field's response): 20 s on 16 vCPUs (Intel Xeon).", "pydefect, finite-size charge corrections, 48 runs: 1 to 3 s each on 4 vCPUs, summing to 99 s.", "Its runs, timed or not, include those on the perfect crystal, and any on an element, but not those behind its hull of competing phases."]}}